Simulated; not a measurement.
{"formula": "BiF5", "space_group": "I4/m", "property": "relaxed structure and formation energy", "method": {"name": "r²SCAN+rVV10", "program": "dft", "known_error": "On crystals of molecules or chains in our tests, it missed measured formation enthalpies by 0.07 eV per atom and volumes by 3% on average; but in 131 F-rich crystals, r²SCAN+rVV10, mostly without a U, made every volume smaller than the measured one, by 6% on average. Its competing phases and elements may have used one too. Put on one zero, their energies agreed within 0.13 meV per atom in nine of ten, but about one magnetic run in fifty ended in another state."}, "notes": ["The values with spin–orbit coupling rest on a further run, with no atom moved. All the others leave it out. In our tests on four compounds of Pb, formation energies lay 0.12 eV per atom below measured enthalpies on average without the coupling, and 0.03 below with it.", "The hull is built from a list of measured and predicted phases of these elements, in the same method. Most of those were relaxed by a learned potential and then loosely by DFT, which in a few left the potential's cell as it was.", "Without spin–orbit coupling, which lowers free atoms of Tl, Pb, Bi and Po, the cohesive energy is too high.", "A label such as F1 counts that element's sites, in the structure's order.", "The formation energy is relative to rhombohedral Bi and F₂ molecules.", "The gap of a halide in r²SCAN+rVV10 is typically 25 to 35% too narrow, by our tests."], "caution": "Some of these results are doubtful; see the notes after them.", "structure": {"cell": {"a": 6.29, "c": 4.26}, "sites": [["Bi", "2a", 0, 0, 0], ["F", "2b", 0, 0, 0.5], ["F", "8h", 0.1019, 0.2955, 0]], "relaxed_in": "r²SCAN+rVV10", "before_relaxation": {"source": "a measured one from the Crystallography Open Database", "space_group": "I4/m", "cell": {"a": 6.581, "c": 4.229}, "sites": [["Bi", "2a", 0, 0, 0], ["F", "2b", 0, 0, 0.5], ["F", "8h", 0.109, 0.267, 0]]}}, "values": {"formation_energy_eV_per_atom": -1.98, "energy_above_hull_meV_per_atom": 0, "cohesive_energy_eV_per_atom": 3.14, "band_gap_eV": 2.74, "gap_is_direct": false, "least_direct_gap_eV": 3.03, "density_g_per_cm3": 5.99, "volume_Å3_per_atom": 14.04, "magnetic_order": "none", "formation_energy_with_spin_orbit_eV_per_atom": -1.895, "band_gap_with_spin_orbit_eV": 2.78, "least_direct_gap_with_spin_orbit_eV": 3.05, "dimensions_of_bonding": 1, "is_polar": false, "nearest_neighbours_Å": {"Bi–F": 1.97}, "neighbours": {"Bi": "6 F (4 at 1.97 and 2 at 2.13 Å) [BiF₆ octahedron]", "F1": "2 Bi at 2.13 Å (180° apart)", "F2": "1 Bi at 1.97 Å"}, "lowest_mixture_of_other_formulas": [{"formula": "Bi4F15", "space_group": "R-3c", "share_of_atoms": 0.792, "formation_energy_eV_per_atom": -2.326, "structure_is_by_analogy": true}, {"formula": "F2", "space_group": "Cmce", "share_of_atoms": 0.208, "formation_energy_eV_per_atom": -0.092, "structure_is_from": "the Materials Project"}], "energy_above_that_mixture_meV_per_atom": -120}, "measured": ["Measured at an unlisted temperature: a = 6.581 Å and c = 4.229 Å (Hebecker, Zeitschrift für anorganische und allgemeine Chemie 384, 111, 1971; COD 1537392). The relaxed volume is 8.0% smaller. In the measured cell, the relaxed fractional coordinates put every atom within 0.20 Å of its measured place. One Bi atom's 6 nearest F in the measured crystal lie at a mean of 1.97 Å, and in the relaxed one the same atoms lie at a mean of 2.02 Å. Either the calculation or the measurement may be at fault, since published coordinates are often much less sure than the cell.", "The measured melting point is 425 K (quoted by Kim and Maleczka).", "The measured highest infrared-active phonon that isn't an LO mode is 618 cm⁻¹, at 293 K, by infrared spectroscopy, on a polycrystalline sample (Wassermann and Kraus, Acta Crystallographica Section E: Crystallographic Communications, 2024).", "Measured: density 5.55 g/cm³ (298 K).", "Measured: density 5.4 g/cm³ (tetragonal).", "Measured: volume 15.26 Å³/atom (diffraction)."], "notes_on_the_results": {"notes": ["DFT reaches this structure both by itself and after a learned potential has taken the relaxation's first steps. No distortion of lower symmetry was looked for, except any that an order of spins or orbitals brings, so the crystal may be unstable against one.", "Its volume ends 8% smaller than in the measured structure from which it began. The calculation leaves out thermal and zero-point expansion.", "Through its 6 F, Bi shares corners with 2 Bi (Bi–F–Bi 180°).", "The strongest bonds, judged by their lengths, form chains, and the shortest contact between those is F–F at 2.82 Å.", "Learned potentials relaxed some other structures of this formula and put them higher, and DFT didn't calculate them, so one may still be lower.", "No moments survive from a start with parallel spins.", "The band gap is indirect, from a point near k = (0.4, 0.58, 0) to Γ. The least direct gap lies at Γ. Here k is in the reciprocal axes of the conventional cell."]}, "run_times": {"relaxation_and_ground_state": ["r²SCAN+rVV10 single point, 3 runs (6 atoms, 96 k-points): from 5 s to 7 s (spin-polarised) on 4 vCPUs (AMD EPYC), summing to 19 s.", "r²SCAN+rVV10 relaxation, 3 runs (6 atoms): from 7 s (96 k-points, 9 steps) to 9 s (96 k-points, 6 steps) on 4 vCPUs (AMD EPYC), summing to 23 s.", "r²SCAN+rVV10 relaxation (6 atoms, 500 k-points, 2 steps): 5 s on 16 vCPUs (AMD EPYC).", "r²SCAN+rVV10 single point with band energies, 2 runs (6 atoms, 108 k-points): 5 s (bands at 16 k-points) and 8 s (bands at 108 k-points) on 4 vCPUs (AMD EPYC).", "r²SCAN+rVV10+SOC single point with band energies (6 atoms, 96 k-points, bands at 11 k-points): 9 s on 4 vCPUs (AMD EPYC).", "Together these used 5.6 vCPU-minutes."]}}